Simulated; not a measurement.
{"formula": "Th2OsBr2", "space_group": "R-3m", "property": "band gap", "method": {"name": "HSE06, without phonons or spin–orbit coupling, but for the values that name the coupling", "program": "dft", "known_error": "In our tests HSE06 closed several narrow gaps, of up to 0.3 eV, and an optical one of 0.75 eV. A zero can also be false where the real crystal has a lower symmetry."}, "notes": ["The calculation keeps the crystal's symmetry, so it could miss a gap that needs orbitals or charges to order, or atoms to pair."], "structure": {"cell": {"a": 4.1, "c": 30.935}, "sites": [["Th", "6c", 0, 0, 0.3836], ["Os", "3a", 0, 0, 0], ["Br", "6c", 0, 0, 0.2159]], "relaxed_in": "r²SCAN+rVV10", "starting_structure": "a calculated one from the Alexandria database"}, "values": {"band_gap_eV": 0.0, "band_gap_with_spin_orbit_eV": 0.0}, "ground_state": {"method": "r²SCAN+rVV10", "program": "dft", "energy_above_hull_meV_per_atom": 0, "band_gap_eV": 0.0, "band_gap_with_spin_orbit_eV": 0.0, "magnetic_order": "none"}, "notes_on_the_results": {"notes": ["The valence and conduction bands overlap, by at least 0.63 eV.", "When HSE06 is made self-consistent with spin–orbit coupling, any gap is still under 0.05 eV."]}, "run_times": {"this_property": ["HSE06 single point with band energies (5 atoms, 98 k-points, bands at 6 k-points): 8 s on 16 vCPUs (AMD EPYC).", "HSE06 single point (5 atoms, 98 k-points): 20 s on 16 vCPUs (Intel Xeon).", "HSE06+SOC single point with band energies (5 atoms, 98 k-points, bands at 3 k-points): 4.0 min on 16 vCPUs (Intel Xeon).", "Together these used 72 vCPU-minutes."]}}